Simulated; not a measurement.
{"formula": "BaCu3P3", "space_group": "Pm-3n", "property": "plasma frequency and Fermi velocity", "method": {"name": "r²SCAN", "program": "The DFT code and BoltzTraP2 26.3.1", "known_error": "In our tests on 28 metals, its plasma frequencies missed the measured ones by 13% in the median and were mostly too high, most of all in the magnets Fe and FeSn, at 1.7 and 2.6 times the measured."}, "notes": ["BoltzTraP2 interpolated the bands from 91 irreducible k-points. The sums over the Fermi surface are at 300 K, without spin–orbit coupling. The plasma frequency is Drude's, unscreened. All electrons are taken to have one mean free path λ, which isn't calculated. Correlations that make electrons heavier are left out."], "values": {"plasma_frequency_eV": 3.99, "rms_fermi_velocity_1e5_m_per_s": 5.14, "resistivity_times_mean_free_path_1e-16_ohm_m2": 16.9}, "structure": {"cell": {"a": 6.414}, "sites": [["Ba", "2a", 0, 0, 0], ["Cu", "6c", 0.25, 0, 0.5], ["P", "6d", 0.25, 0.5, 0]], "relaxed_in": "r²SCAN", "starting_structure": "a calculated one from the Alexandria database"}, "ground_state": {"method": "r²SCAN", "program": "dft", "energy_above_hull_meV_per_atom": 68, "magnetic_order": "none"}, "notes_on_the_results": {"notes": ["On their own k-mesh, these sums have 0.43 states per eV and atom at the Fermi level."]}, "run_times": {"this_property": ["r²SCAN single point with band energies (14 atoms, 256 k-points, bands at 20 k-points): 18 s on 4 vCPUs (Intel Xeon).", "r²SCAN single point with band energies, 4 runs (14 atoms, 256 k-points): from 7 s (bands at 91 k-points) to 26 s (bands at 320 k-points) on 16 vCPUs, summing to 63 s.", "BoltzTraP2, band interpolation and Boltzmann transport, 3 runs (14 atoms, 7 bands): from 6 s (20 irreducible k-points) to 8 s (44 irreducible k-points) on 4 vCPUs (AMD EPYC), summing to 21 s.", "Together these used 19 vCPU-minutes."]}}